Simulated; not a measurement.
{"formula": "Li2Dy2ZrS6", "space_group": "C2/m", "property": "relaxed structure and formation energy", "method": {"name": "r²SCAN", "program": "our DFT code", "known_error": "On compounds of trivalent lanthanides with 4f in the core in our tests, it missed measured volumes by 1.5% and five formation enthalpies by 0.1 eV per atom on average. Its competing phases and elements may have used any of our builds. Put on one zero, their energies agreed within 0.13 meV per atom in nine of ten, but about one magnetic run in fifty ended in another state."}, "notes": ["A learned potential took the relaxation's first steps, and DFT finished it. No distortion of lower symmetry was looked for, except any that an order of spins or orbitals brings, so the crystal may be unstable against one.", "The hull is built from a list of measured and predicted phases of these elements, in the same method. Most of those were relaxed by a learned potential and then loosely by DFT, which in a few left the potential's cell as it was.", "A label such as S1 counts that element's sites, in the structure's order.", "Our list of phases has no other structure of this formula, so none was compared.", "Dy is calculated as trivalent, with its 4f electrons held in the core, so their moment and levels are left out. Its PAW file is pslibrary's, regenerated with an added f projector that was set by agreement with VASP.", "Holding 4f in the core leaves false steps in formation energy from one lanthanide to the next. The energy above the hull mostly cancels these steps. A frozen 4f shell overstates the lanthanides' contraction. In our r²SCAN tests against measured cells, insulators' volumes were typically 2% too large with Pr or Nd and 1 to 2% too small with Dy to Tm, against 0.5% too large with Y, La or Lu.", "The gap in r²SCAN is typically 20 to 30% too narrow, by our tests."], "structure": {"cell": {"a": 6.706, "b": 11.537, "c": 6.495, "beta": 108.65}, "sites": [["Li", "4g", 0, 0.1574, 0], ["Dy", "4h", 0, 0.3342, 0.5], ["Zr", "2c", 0, 0, 0.5], ["S", "4i", 0.2373, 0, 0.259], ["S", "8j", 0.232, 0.161, 0.7406]], "relaxed_in": "r²SCAN", "before_relaxation": {"source": "a calculated one from the Alexandria database", "space_group": "C2/m", "cell": {"a": 6.722, "b": 11.558, "c": 6.518, "beta": 108.53}, "sites": [["Li", "4g", 0, 0.1579, 0], ["Dy", "4h", 0, 0.3342, 0.5], ["Zr", "2c", 0, 0, 0.5], ["S", "4i", 0.2376, 0, 0.2581], ["S", "8j", 0.2322, 0.1613, 0.7413]]}}, "values": {"formation_energy_eV_per_atom": -2.025, "energy_above_hull_meV_per_atom": 17, "band_gap_eV": 1.97, "gap_is_direct": false, "least_direct_gap_eV": 2.4, "density_g_per_cm3": 4.34, "volume_Å3_per_atom": 21.64, "magnetic_order_without_4f_moments": "none", "dimensions_of_bonding": 3, "is_polar": false, "nearest_neighbours_Å": {"Zr–S": 2.56, "Li–S": 2.63, "Dy–S": 2.7}, "neighbours": {"Li": "6 S (2 at 2.63, 2 at 2.64 and 2 at 2.92 Å) [LiS₆ octahedron, uneven bonds]", "Dy": "6 S (2 at 2.70 and 4 at 2.73 Å) [DyS₆ octahedron, angles 84 to 95°]", "Zr": "6 S (2 at 2.56 and 4 at 2.60 Å) [ZrS₆ octahedron]", "S1": "1 Zr at 2.56 Å, 2 Li at 2.64 Å and 2 Dy at 2.73 Å", "S2": "1 Zr at 2.60 Å, 2 Li at 2.63 and 2.92 Å and 2 Dy at 2.70 and 2.73 Å"}, "shortest_distances_of_other_pairs_Å": {"Li–Li": 3.63, "Li–Zr": 3.72, "Dy–Dy": 3.83, "Li–Dy": 3.84, "Dy–Zr": 3.86}, "lowest_mixture_of_other_formulas": [{"formula": "LiDyS2", "space_group": "R-3m", "share_of_atoms": 0.364, "formation_energy_eV_per_atom": -2.126, "structure_is_from": "the Materials Project"}, {"formula": "Dy2ZrS5", "space_group": "Pnma", "share_of_atoms": 0.364, "formation_energy_eV_per_atom": -2.19, "structure_is_from": "the Materials Project"}, {"formula": "Li2ZrS3", "space_group": "C2/m", "share_of_atoms": 0.273, "formation_energy_eV_per_atom": -1.732, "structure_is_by_analogy": true}], "energy_above_that_mixture_meV_per_atom": 17}, "notes_on_the_results": {"notes": ["Through its 6 S, Li shares edges with 3 Li, 4 Dy and 2 Zr, and corners with 4 Dy and 2 Zr. Through its 6 S, Dy shares edges with 4 Li, 3 Dy and 3 Zr, and corners with 4 Li. Through its 6 S, Zr shares edges with 4 Li and 6 Dy, and corners with 4 Li.", "The formation energy is relative to bcc Li, hcp Dy (taken without spin, though weak 5d moments would lower that metal by about 20 meV per atom in r²SCAN with 4f frozen), ω-Zr (lower in r²SCAN than its usual form) and orthorhombic S₈.", "No moments survive from a start with parallel spins.", "The band gap is indirect, from a point near k = (0, 0.33, 0) to the zone-boundary point k = (0, 1, 0). The least direct gap lies at a point near k = (0, 0.77, 0). Here k is in the reciprocal axes of the conventional cell."]}, "run_times": {"relaxation_and_ground_state": ["The learned potential PET-OMat, first guess at the structure, which DFT may not use (11 atoms): 9 s on 4 vCPUs (AMD EPYC).", "Our DFT code, r²SCAN single point, 2 runs (11 atoms): 12 s (36 k-points, spin-polarised) and 35 s (180 k-points) on 4 vCPUs.", "Our DFT code, r²SCAN relaxation (11 atoms, 36 k-points, 7 steps): 31 s on 4 vCPUs (AMD EPYC).", "Our DFT code, r²SCAN single point with band energies (11 atoms, 36 k-points, bands at 98 k-points): 12 s on 16 vCPUs (Intel Xeon).", "Our DFT code, r²SCAN single point with band energies (11 atoms, 36 k-points, bands at 51 k-points): 17 s on 4 vCPUs (Intel Xeon).", "Together these used 10 vCPU-minutes."]}}